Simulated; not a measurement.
{"formula": "TaRu", "space_group": "P4/mmm", "property": "plasma frequency and Fermi velocity", "method": {"name": "r²SCAN", "program": "The DFT code and BoltzTraP2 26.3.1", "known_error": "In our tests on 28 metals, its plasma frequencies missed the measured ones by 13% in the median and were mostly too high, most of all in the magnets Fe and FeSn, at 1.7 and 2.6 times the measured."}, "notes": ["BoltzTraP2 interpolated the bands from 540 irreducible k-points. The sums over the Fermi surface are at 300 K, without spin–orbit coupling. The plasma frequency is Drude's, unscreened. All electrons are taken to have one mean free path λ, which isn't calculated. Correlations that make electrons heavier are left out.", "The remaining notes are on the crystal's structure and ground state.", "A real form can lie above another if it is made at high pressure or temperature. DFT can also misrank two forms, as r²SCAN puts rutile above anatase, and hcp Co above bcc."], "caution": "The crystal's structure or ground state is in some doubt; see the notes after the results.", "structure": {"cell": {"a": 3.044, "c": 3.393}, "sites": [["Ta", "1a", 0, 0, 0], ["Ru", "1d", 0.5, 0.5, 0.5]], "relaxed_in": "r²SCAN", "starting_structure": "a measured one from the Crystallography Open Database"}, "values": {"plasma_frequency_eV": 6.92, "rms_fermi_velocity_1e5_m_per_s": 5.61, "resistivity_times_mean_free_path_1e-16_ohm_m2": 6.05, "lowest_plasma_frequency_eV": 6.72, "highest_plasma_frequency_eV": 7.3, "resistivity_times_mean_free_path_along_best_axis_1e-16_ohm_m2": 4.87, "resistivity_times_mean_free_path_along_worst_axis_1e-16_ohm_m2": 6.9}, "ground_state": {"method": "r²SCAN", "program": "dft", "energy_above_hull_meV_per_atom": 76, "magnetic_order": "none"}, "notes_on_the_results": {"notes": ["The plasma frequency is 6.72 eV in the ab plane and 7.30 along c, with a root mean square of 6.92.", "The resistivity times λ is 6.90 × 10⁻¹⁶ Ω m² in the ab plane and 4.87 along c, with a harmonic mean of 6.05.", "The remaining notes are on the crystal's structure and ground state.", "The crystal lies 76 meV per atom above another structure of this formula, one from our own calculations in space group P2/m."]}, "run_times": {"this_property": ["r²SCAN single point with band energies, 3 runs (2 atoms, 1,296 k-points): from 2 s (bands at 210 k-points) to 5 s (bands at 320 k-points) on 4 vCPUs, summing to 12 s.", "BoltzTraP2, band interpolation and Boltzmann transport, 2 runs (2 atoms, 4 bands): 9 s (210 irreducible k-points) and 10 s (540 irreducible k-points) on 4 vCPUs (Intel Xeon).", "Together these used 2.1 vCPU-minutes."]}}